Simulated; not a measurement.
{"formula": "Zn2VO4(OH)", "space_group": "Pnma", "property": "refractive index and optical absorption", "method": {"name": "r²SCAN by independent particles, moved to HSE06's gap, without excitons, local fields, phonons or spin–orbit coupling", "program": "dft", "known_error": "In our tests on 54 crystals with direct gaps over 1.2 eV, it missed the refractive index measured below the gap by 3% on average, while Abbe numbers were about a quarter too high, and absorption near the edge was often only half the measured."}, "notes": ["The onsets share the error of HSE06's gap. In our tests on 35 oxides of early transition metals to which it gave over 4 eV, HSE06's gap was always wider than the measured one, mostly an edge of absorption, by 1.0 eV on average.", "The remaining notes are on the crystal's structure and ground state.", "In our tests on thirteen oxides of pentavalent V, the gap in r²SCAN was from 13% narrower than the measured one to 30% wider, and more often wider."], "structure": {"cell": {"a": 14.601, "b": 6.002, "c": 8.857}, "sites": [["Zn", "4c", 0.0749, 0.25, 0.0872], ["Zn", "4c", 0.2907, 0.25, 0.1538], ["Zn", "8d", 0.1397, 0.5053, 0.3726], ["V", "4c", 0.0753, 0.25, 0.6869], ["V", "4c", 0.3398, 0.25, 0.5177], ["O", "4c", 0.0612, 0.25, 0.3156], ["O", "4c", 0.0998, 0.25, 0.8725], ["O", "4c", 0.2556, 0.25, 0.3721], ["O", "4c", 0.2775, 0.25, 0.9254], ["O", "4c", 0.4411, 0.25, 0.4349], ["O", "4c", 0.4597, 0.25, 0.8442], ["O", "8d", 0.1224, 0.0125, 0.6086], ["O", "8d", 0.1677, 0.5117, 0.1294], ["H", "4c", 0.2136, 0.25, 0.8911], ["H", "4c", 0.4986, 0.25, 0.148]], "relaxed_in": "r²SCAN", "starting_structure": "a calculated one from the Materials Project"}, "values": {"refractive_index_at_long_wavelengths": 2.0, "electronic_permittivity": 3.99, "refractive_index_at_589_nm": 2.05, "refractive_index_at_589_nm_by_polarisation": {"along a": 2.06, "along b": 2.04, "along c": 2.06}, "birefringence_at_long_wavelengths": 0.02, "birefringence_at_589_nm": 0.019, "abbe_number": 27, "onset_of_direct_absorption_at_1_per_μm_eV": 4.56, "onset_above_band_gap_eV": 0.2, "onset_of_direct_absorption_at_10_per_μm_eV": 4.86, "direct_absorption_at_589_nm_per_μm": 0, "efficiency_of_an_ideal_solar_cell_0.5_μm_thick_by_direct_absorption_percent": 0.0}, "ground_state": {"method": "r²SCAN", "program": "dft", "energy_above_hull_meV_per_atom": 0, "magnetic_order": "none"}, "notes_on_the_results": {"notes": ["Every transition is moved up by 1.35 eV, which makes the least direct gap 4.36 eV, as in HSE06. That is also its band gap.", "The transition across r²SCAN's least direct gap, at Γ, is forbidden or nearly so: its Kane energy 2|p|²/m is under 0.01 eV. The first transition at that point whose mean Kane energy is 1 eV or more lies 1.11 eV higher.", "Some polarisation reaches 1 per μm at 4.45 eV, and at 4.66 eV all of them do, a spread of 0.22 eV. By axis, it is first reached at 4.66 eV along a, 4.45 eV along b and 4.60 eV along c.", "Up to 11 eV, the mean ε₂, smoothed by 0.1 eV, has peaks of 3.8 at 5.5 eV and 5.6 at 7.5 eV."]}, "run_times": {"this_property": ["HSE06 single point with band energies (72 atoms, 8 k-points, bands at 5 k-points): 60 s on 32 vCPUs (AMD EPYC).", "r²SCAN single point with independent-particle optics (72 atoms, 24 k-points, 12-point k-mesh for the optics, 494 bands, k·p interpolation between the k-points): 1.8 min on 16 vCPUs (AMD EPYC).", "r²SCAN single point with independent-particle optics (72 atoms, 24 k-points, 1 k-point for the optics, 143 empty bands): 56 s on 16 vCPUs (AMD EPYC).", "Together these used 75 vCPU-minutes."]}}